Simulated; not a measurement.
{"formula": "Tl2ThCl6", "space_group": "P2_1/c", "property": "refractive index and optical absorption", "method": {"name": "r²SCAN with spin–orbit coupling, by independent particles, with the shift that would give HSE06's gap without the coupling, and without excitons, local fields or phonons", "program": "dft", "known_error": "In our tests it missed 15 measured gaps of compounds of Tl, Pb or Bi by 0.4 eV on average, mostly too low, and eight refractive indices were 4% too high."}, "notes": ["Each transition is smeared by 0.1 eV, which limits how well an onset is placed.", "In our tests on five halides of Tl or Pb, HSE06's gap with the coupling was 0.4 to 1.0 eV narrower than the measured one.", "The remaining notes are on the crystal's structure and ground state.", "Without spin–orbit coupling, the gap in r²SCAN+rVV10 of a halide of Tl or Pb is typically about 10% too narrow.", "With spin–orbit coupling a gap in r²SCAN+rVV10 is usually too narrow, so it needn't be nearer the real one than the gap without."], "caution": "The crystal's structure or ground state is in some doubt; see the notes after the results.", "structure": {"cell": {"a": 7.109, "b": 7.843, "c": 12.179, "beta": 123.72}, "sites": [["Tl", "4e", 0.2751, 0.0802, 0.7476], ["Th", "2a", 0, 0, 0], ["Cl", "4e", 0.1657, 0.0204, 0.2581], ["Cl", "4e", 0.2287, 0.7079, 0.0436], ["Cl", "4e", 0.3554, 0.1823, 0.0419]], "relaxed_in": "r²SCAN+rVV10", "starting_structure": "a calculated one from the Alexandria database"}, "values": {"refractive_index_at_long_wavelengths": 1.89, "electronic_permittivity": 3.58, "refractive_index_at_589_nm": 1.94, "refractive_index_at_589_nm_by_polarisation": {"at 26° from a": 1.93, "along b": 1.94, "at 59° from c": 1.94}, "birefringence_at_long_wavelengths": 0.012, "birefringence_at_589_nm": 0.013, "abbe_number": 28, "onset_of_direct_absorption_at_1_per_μm_eV": 5.11, "onset_above_band_gap_eV": 0.1, "onset_of_direct_absorption_at_10_per_μm_eV": 5.23, "direct_absorption_at_589_nm_per_μm": 0, "efficiency_of_an_ideal_solar_cell_0.5_μm_thick_by_direct_absorption_percent": 0.0}, "ground_state": {"method": "r²SCAN+rVV10", "program": "dft", "energy_above_hull_meV_per_atom": 60, "magnetic_order": "none"}, "notes_on_the_results": {"notes": ["Every transition is moved up by 0.77 eV, which without the coupling would make the least direct gap 5.27 eV, as in HSE06. The coupling narrows r²SCAN's least direct gap by 0.16 eV, to 4.34 eV, which the shift makes 5.11 eV. It narrows r²SCAN's band gap by 0.19 eV, and the same change turns the 5.20 eV in HSE06 into 5.01 eV.", "The polarisations' onsets lie close together: their spread, from where one reaches 1 per μm to where all do, is 0.01 eV.", "Up to 12 eV, the mean ε₂, smoothed by 0.1 eV, has peaks of 6.2 at 7.3 eV and 3.8 at 10.5 eV.", "Without the coupling, by the same functional and shift, absorption would reach 1 per μm at 5.30 eV, which is 0.10 eV above its band gap of 5.20 eV; the spread between polarisations would be 0.12 eV; the index at 589 nm would be 1.93; the Abbe number would be 29.4; a film's efficiency would be 0.0%.", "HSE06's own gap with the coupling is 4.90 eV, where this spectrum takes 5.01.", "The remaining notes are on the crystal's structure and ground state.", "The crystal's relaxation moved far from the starting structure.", "The crystal lies 60 meV per atom above another structure of this formula, one built by analogy with a form of In₂ThBr₆, in space group C2/c."]}, "run_times": {"this_property": ["r²SCAN single point (18 atoms, 24 k-points): 30 s on 4 vCPUs (Intel Xeon).", "r²SCAN single point (18 atoms, 72 k-points): 23 s on 16 vCPUs (Intel Xeon).", "r²SCAN single point with band energies, 3 runs (18 atoms, 24 k-points): from 5 s (bands at 15 k-points) to 15 s (bands at 54 k-points) on 16 vCPUs, summing to 30 s.", "HSE06 single point with band energies (18 atoms, 12 k-points, bands at 7 k-points): 33 s on 16 vCPUs (AMD EPYC).", "r²SCAN+SOC single point with band energies (18 atoms, 24 k-points, with a search for the band edges over many further k-points): 13 s on 16 vCPUs (AMD EPYC).", "r²SCAN+SOC single point with independent-particle optics (18 atoms, 54 k-points, 432-point k-mesh for the optics, 404 bands): 8.4 min on 16 vCPUs (AMD EPYC).", "r²SCAN single point with independent-particle optics (18 atoms, 54 k-points, 432-point k-mesh for the optics, 202 bands): 62 s on 16 vCPUs (AMD EPYC).", "r²SCAN single point with independent-particle optics (18 atoms, 36 k-points, 202 bands, k·p interpolation between the k-points): 3.2 min on 4 vCPUs (Intel Xeon).", "Together these used 3.2 vCPU-hours."]}}